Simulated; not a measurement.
{"formula": "Cs2SnI5Cl", "space_group": "I4mm", "property": "band gap", "method": {"name": "HSE06, without phonons or spin–orbit coupling, but for the values that name the coupling", "program": "dft", "known_error": "In our tests on 31 oxides and halides of Zn, Cd, Ga, In, Ge, Sn or Sb, HSE06's gap was nearly always narrower than the measured one, by 0.55 eV on average."}, "notes": ["The change that spin–orbit coupling makes to the gap is from HSE06 made self-consistent with it."], "values": {"band_gap_eV": 1.01, "gap_type": "direct", "valence_top_at": "Γ", "conduction_bottom_at": "Γ", "least_direct_gap_eV": 1.01, "band_gap_with_spin_orbit_eV": 0.86, "least_direct_gap_with_spin_orbit_eV": 0.86}, "structure": {"cell": {"a": 8.158, "c": 11.337}, "sites": [["Cs", "4b", 0, 0.5, 0], ["Sn", "2a", 0, 0, 0.2473], ["I", "2a", 0, 0, 0.5006], ["I", "8c", 0.2484, 0.2484, 0.2487], ["Cl", "2a", 0, 0, 0.0289]], "relaxed_in": "r²SCAN+rVV10", "starting_structure": "a calculated one from the Alexandria database"}, "ground_state": {"method": "r²SCAN+rVV10", "program": "dft", "energy_above_hull_meV_per_atom": 16, "band_gap_eV": 0.48, "band_gap_with_spin_orbit_eV": 0.38, "magnetic_order": "none"}, "notes_on_the_results": {"notes": ["The coupling changes the ground state's gap by at most a third, and on average narrows its direct gaps by under a third of the least one, so the bands are taken not to be inverted by it."]}, "run_times": {"this_property": ["HSE06 single point with band energies, 3 runs (9 atoms): from 22 s (16 k-points, bands at 1 k-point) to 27 s (75 k-points, bands at 3 k-points) on 16 vCPUs, summing to 73 s.", "HSE06+SOC single point (9 atoms, 3×3×3 k-mesh): 2.4 min on 16 vCPUs (Intel Xeon).", "Together these used 58 vCPU-minutes."]}}